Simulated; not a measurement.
{"series": "Knocking Ga, kicked with one shared ligand, off a rearranged form of amorphous InGaZnO₄ with OH, along the normal, after a modification (OH replaced by Cl)", "what_changes": "the coverage, and with it the site", "about": "These values are gathered from the members' own records, and the series may have further members that aren't given here. A pair of members is compared in the methods that have both. The methods disagree on it if two put it in opposite orders, each by more than any stated margin, and it's otherwise too close to tell if one is within that margin. Signs are counted likewise. A percentage is null where the mean size is within the margin. Agreement between methods doesn't show that they're right.", "quantities": [{"quantity": "the frozen removal energy, in eV", "methods_and_checks": ["In VASP, on few k-points. The energy to take the kicked atoms far away with every atom frozen, theirs and the slab's, as single points on the r²SCAN structure. The slab and the free atoms are each neutral, and each the lowest that a few starting spins led to. The other methods start from r²SCAN's electronic states, and only rVV10 has long-range dispersion. Nothing relaxes, so it's more than a desorption energy. It can't be measured."], "members": [{"member": "6 in the cell, or 5.2 per nm²: GaCl from atom 72, with 4 bonds to In and O", "note": "Its own record lists doubts.", "r²SCAN": 8.63, "r²SCAN+rVV10": 9.02, "PBEsol": 8.43, "RPBE": 6.72, "HSE06": 8.62}, {"member": "8 in the cell, or 6.9 per nm²: GaCl from atom 75, with 5 bonds to Cl, O and Zn", "note": "Its own record lists doubts.", "r²SCAN": 7.55, "r²SCAN+rVV10": 7.97, "PBEsol": 7.4, "RPBE": 5.56, "HSE06": 7.4}], "agreement": {"margin": 0.1, "all methods": {"on_each_member's_sign": {"agree": 2, "disagree": 0}, "on_each_pair's_order": {"agree": 1, "disagree": 0}}, "r²SCAN+rVV10 against r²SCAN": {"on_each_member's_sign": {"agree": 2, "disagree": 0}, "on_each_pair's_order": {"agree": 1, "disagree": 0}, "mean_difference": 0.405, "mean_absolute_difference_as_percent_of_the_mean_size": 5.0, "mean_absolute_difference_in_changes_between_members_as_percent_of_their_mean_size": 2.8}, "PBEsol against r²SCAN": {"on_each_member's_sign": {"agree": 2, "disagree": 0}, "on_each_pair's_order": {"agree": 1, "disagree": 0}, "mean_difference": -0.175, "mean_absolute_difference_as_percent_of_the_mean_size": 2.2, "mean_absolute_difference_in_changes_between_members_as_percent_of_their_mean_size": 4.6}, "RPBE against r²SCAN": {"on_each_member's_sign": {"agree": 2, "disagree": 0}, "on_each_pair's_order": {"agree": 1, "disagree": 0}, "mean_difference": -1.95, "mean_absolute_difference_as_percent_of_the_mean_size": 24.1, "mean_absolute_difference_in_changes_between_members_as_percent_of_their_mean_size": 7.4}, "HSE06 against r²SCAN": {"on_each_member's_sign": {"agree": 2, "disagree": 0}, "on_each_pair's_order": {"agree": 1, "disagree": 0}, "mean_difference": -0.08, "mean_absolute_difference_as_percent_of_the_mean_size": 1.0, "mean_absolute_difference_in_changes_between_members_as_percent_of_their_mean_size": 13.0}}}]}